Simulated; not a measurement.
{"property": "capture of carriers at a defect's level", "host": "α-quartz SiO₂", "formula": "SiO2", "space_group": "P3_221", "defect": "an interstitial Ag", "symbol": "Ag_i", "level": "(0/-1)", "method": "Every value is calculated by DFT, and not measured, in our plane-wave PAW DFT code. Each is under its method's name: the screened hybrid HSE06; DD-r²SCAN, which is r²SCAN with a share of 1/ε∞ = 0.417 of unscreened exact exchange; the middle-range hybrid HISS; or plain r²SCAN, whose gap is too narrow. The cell has 144 sites, on r²SCAN's lattice, with one mean-value k-point and smooth cutoffs centred on 510 eV (HSE06 and HISS) and 540 eV (DD-r²SCAN and r²SCAN). Each charge's start came from a search of many sites, shapes and spins in r²SCAN and HSE06. HSE06 relaxed those starts. To find two states that a downhill path joins, one charge's structure is then given the other charge and relaxed. Each method relaxed both states at those spins, and followed each along the line through the minima, with closed shells kept unpolarised. Lower electronic states were searched for at both minima's structures, and not at the other points. The points take a looser SCF tolerance than the default, which moved a test's energy by under 0.2 meV. Where the carrier leaves its orbital on the defect, the difference of the two curves is extended as a straight line. Levels have Kumagai and Oba's correction (Phys. Rev. B 89, 195205), and count from that method's own band edges. The ions beyond the cell are added, as a second vibration that a point charge displaces, to the relaxation energies, Huang–Rhys factors, light, barriers and cross-sections. Cross-sections follow Alkauskas, Yan and Van de Walle (Phys. Rev. B 90, 075202), on each method's anharmonic curves. All take HSE06's electron–phonon coupling with the bands within 26 meV of the edge, uncorrected for the cell's charge, and a point charge's Sommerfeld factor at HSE06's harmonic mean mass. That analysis is by our own code. There is no spin–orbit coupling, dispersion term, vibrational entropy or narrowing of the gap by vibrations.", "lab_check": {"result": "This kind missed most of the marks that were set before it was compared with measurements. Only its levels passed. The figures are HSE06's, mostly for Si, Ge and GaN, and no gate oxide or silicon nitride was checked.", "levels": "Passed in HSE06 and DD-r²SCAN, and missed in the other two. 55 of 57 were found, and missed by 0.13 eV on average (10% of the gap), and by up to 0.67. DD-r²SCAN's missed by 0.13, HISS's by 0.18 and r²SCAN's by 0.28. Differences within a host missed by 0.14 eV, which is 90% of their mean size, though those over 0.2 eV had the right sign in 93% of pairs. The only three in oxides (Ga₂O₃ and ZnO) were all about 0.4 eV too shallow (34 to 71% of their depth). HSE06's gaps of GaN and AlN are 8% too narrow, and the other hybrids' 5 to 16% too wide. Oxides' gaps may be further off.", "relaxation_energies": "Missed. 20 were too large by 0.17 eV on average (53% of the measured mean), as an offset and not a factor, and the other hybrids' were larger still. In GaN about 0.07 eV of that comes from how the measured ones are defined. Changes within a host were good to 28%, and those over 0.1 eV had the right sign in 96% of pairs. Ten phonon energies were 37% too low, largely as they leave out the ions beyond the cell.", "light": "Missed. All 16 energies were too low, by 0.45 eV on average (17%; DD-r²SCAN's missed by 12% and HISS's by 11%) and by up to 1.3 in ZnO, though changes over 0.2 eV within a host all had the right sign. Ten widths in GaN were within 11% on average, but their order was unreliable.", "cross_sections": "Missed badly. 30 of 44 got a value. The 16 that release under three times their relaxation energy were off by a median factor of 10, and by up to 10⁵. The other 14 were off by a median factor of about 6,000, and by up to 10¹⁰ or more, nearly all too low, as were all 7 at attractive centres.", "barriers": "Missed. The cross-sections' own had a value for only 11, which missed by 0.02 eV on average, or as much as their size. Of the 16 classical barriers on the curves, 8 were under 0.1 eV, and the rest were 0.12 to 2.3 eV. So a high barrier or a small cross-section here doesn't show that the real capture is slow."}, "known_error": "A random sample, of 69 levels of 25 defects, was repeated in HSE06 in a cell about twice as large, at one k-point. In gaps over 2 eV the levels moved by 0.3% of the gap on average, the relaxation energies by 1.5% of their mean and the barriers by 5% of theirs. In narrower gaps those were 1.3%, 7% and 27%, the last mostly in a few cases. Cross-sections typically moved under twofold, but at worst by over 10⁵ (in Ge). By the later, fuller set of those repeats, about one in nine distances between the minima, and one in seven Huang–Rhys factors, moved by 10% or more. Searching 26 crossings in all coordinates changed their barriers by about 20% of their mean, and lowered 5 by over 0.1 eV. In a small cell, VASP's HSE06 repeated 172 sums of the two relaxation energies to 0.3% of their mean in the wider gaps, and to 0.5% in the narrower. In one more it ended in another electronic state, and was 55% higher. A barrier that rests on an extended curve is rough. Searching 47 defects again, with three times the random moves, found a state that was over 0.1 eV lower at 5 of their 154 stable charges (3%), all in oxides.", "definitions": "Q is the mass-weighted distance along the straight line from the higher charge's minimum (x = 0) to the lower's (x = 1). A charge's relaxation energy is its energy at the other's structure above its own minimum. Its phonon energy is from the cell's curvature along Q about that minimum, and its Huang–Rhys factor counts the phonons in its relaxation. A barrier on the curves is the least classical energy at which the two states meet, with the carrier at its band's edge. Tunnelling or a crossing off the line can make a real activation energy far lower, and a repulsive centre's field adds to it. Marcus's is (released − λ)²/4λ, for the mean relaxation energy λ, where the two are within twofold. A capture is inverted if it releases more than the final charge's relaxation energy. Light's energies are vertical ones, between the level and that band's edge. They're given where they lie in the gap and both charges keep the carrier on the defect, and don't show that it glows. A width is at half height, for a Gaussian. It takes one vibration along the line for all those in the cell, and so is narrower than they would give wherever soft and stiff ones both take part. A cross-section is for direct capture by many phonons alone, into one final structure, and is the coefficient over √(3kT/m), with the density-of-states mass. It leaves out capture through excited or hydrogen-like states, other vibrations, Auger capture and light, so a real one can be far larger. The carrier is taken to be in its band, though many oxides trap holes by themselves. A host's atom between the sites, with an empty site beside it, has sometimes just swung aside by about 1 Å, with its bonds whole. A small v is a vacancy.", "notes_with_values_in_HSE06_unless_they_name_another_method": ["Some of these results are doubtful; see the notes after them."], "band_gap_eV": {"HSE06": 7.82, "DD-r²SCAN": 10.58, "HISS": 8.97, "r²SCAN": 6.61}, "level_above_valence_band_eV": {"HSE06": 5.89, "DD-r²SCAN": 7.81, "HISS": 6.74, "r²SCAN": 5.01}, "distance_between_the_minima_u½Å": {"HSE06": 2.76, "DD-r²SCAN": 2.95, "HISS": 2.9, "r²SCAN": 2.68}, "longest_move_of_an_atom_Å": {"HSE06": 0.26, "DD-r²SCAN": 0.27, "HISS": 0.27, "r²SCAN": 0.25}, "part_of_each_relaxation_energy_from_ions_beyond_the_cell_eV": 0.33, "states": [{"charge": 0, "net_spin_μB": 1, "structure_in_HSE06": "One Ag lies between the sites, with 6 O at 2.36 to 2.98 Å and 4 Si at 2.46 to 3.03 Å.", "relaxation_energy_eV": {"HSE06": 1.35, "DD-r²SCAN": 1.46, "HISS": 1.45, "r²SCAN": 1.28}, "phonon_energy_meV": {"HSE06": 32, "DD-r²SCAN": 32, "HISS": 32, "r²SCAN": 32}, "Huang_Rhys_factor": {"HSE06": 34.0, "DD-r²SCAN": 38.0, "HISS": 38.0, "r²SCAN": 32.0}}, {"charge": -1, "net_spin_μB": 0, "structure_in_HSE06": "One Ag lies between the sites, with 2 Si at 2.32 to 2.94 Å and 6 O at 2.38 to 2.98 Å.", "relaxation_energy_eV": {"HSE06": 1.39, "DD-r²SCAN": 1.51, "HISS": 1.52, "r²SCAN": 1.27}, "phonon_energy_meV": {"HSE06": 36, "DD-r²SCAN": 36, "HISS": 36, "r²SCAN": 36}, "Huang_Rhys_factor": {"HSE06": 32.0, "DD-r²SCAN": 36.0, "HISS": 35.0, "r²SCAN": 29.0}}], "electron_capture": {"reaction": "Ag_i(0) + e⁻ → Ag_i(-1)", "centre": "neutral", "energy_released_eV": {"HSE06": 1.93, "DD-r²SCAN": 2.77, "HISS": 2.24, "r²SCAN": 1.6}, "barrier_on_the_curves_eV": {"HSE06": 0.06, "r²SCAN": 0.03}, "Marcus's_barrier_eV": {"HSE06": 0.06, "DD-r²SCAN": 0.28, "HISS": 0.09, "r²SCAN": 0.02}, "emitted_light_eV": {"HSE06": 0.54, "DD-r²SCAN": 1.25, "HISS": 0.72, "r²SCAN": 0.33}, "its_width_at_0_K_eV": {"DD-r²SCAN": 0.65}, "absorbed_light_that_frees_the_carrier_eV": {"HSE06": 3.28, "DD-r²SCAN": 4.23, "HISS": 3.69, "r²SCAN": 2.87}, "doubts_on_the_cross_section": "A value over 8.7e-14 cm² passes what s-wave scattering allows at 300 K, so it only shows that the capture is very fast.", "direct_multiphonon_cross_section_at_300_K_cm²": {"HSE06": 4.2e-14, "DD-r²SCAN": 3.8e-16, "HISS": 2.1e-14, "r²SCAN": 9.2e-14}, "its_range_among_the_hybrids_in_decades": 2.0, "in_HSE06": {"coupling_eV_per_u½Å": 0.12, "coupling_taken_at": "Ag_i(-1)", "Sommerfeld_factor_at_300_K": 1.0, "coefficient_at_300_K_cm³_per_s": 7e-07, "cross_section_cm²": {"150 K": 4.5e-14, "450 K": 4.4e-14}, "its_activation_energy_near_300_K_eV": 0.0}}, "hole_capture": {"reaction": "Ag_i(-1) + h⁺ → Ag_i(0)", "centre": "attractive", "energy_released_eV": {"HSE06": 5.89, "DD-r²SCAN": 7.81, "HISS": 6.74, "r²SCAN": 5.01}, "barrier_on_the_curves_eV": {"HSE06": "over 2.5", "DD-r²SCAN": "over 2.5", "HISS": "over 2.5", "r²SCAN": "over 2.5"}, "Marcus's_barrier_eV": {"HSE06": "over 2.5", "DD-r²SCAN": "over 2.5", "HISS": "over 2.5", "r²SCAN": "over 2.5"}, "emitted_light_eV": {"HSE06": 4.54, "DD-r²SCAN": 6.35, "HISS": 5.29, "r²SCAN": 3.73}, "its_width_at_0_K_eV": {"HSE06": 0.64, "DD-r²SCAN": 0.65, "HISS": 0.65, "r²SCAN": 0.63}, "absorbed_light_that_frees_the_carrier_eV": {"HSE06": 7.28, "DD-r²SCAN": 9.33, "HISS": 8.25, "r²SCAN": 6.28}, "doubts_on_the_cross_section": "In HSE06 the capture releases over three times its relaxation energy, where one vibration gives far too little, and other routes usually take over. An attractive centre often captures much faster through its hydrogen-like states.", "direct_multiphonon_cross_section_at_300_K_cm²": {"HSE06": "under 1e-24", "DD-r²SCAN": "under 1e-24", "HISS": "under 1e-24", "r²SCAN": "under 1e-24"}, "in_HSE06": {"coupling_eV_per_u½Å": 0.026, "coupling_taken_at": "Ag_i(0)", "Sommerfeld_factor_at_300_K": 63.0}}, "agreement_between_methods": {"the_level_lies": {"in the gap's upper half": "HSE06, DD-r²SCAN, HISS and r²SCAN"}, "the_lower_barrier_on_the_curves_is": {"the electron's": "HSE06, DD-r²SCAN, HISS and r²SCAN"}, "the_electron's_capture_is": {"inverted": "HSE06, DD-r²SCAN, HISS and r²SCAN"}, "the_hole's_capture_is": {"inverted": "HSE06, DD-r²SCAN, HISS and r²SCAN"}, "range_of_λ_among_the_hybrids_as_percent_of_its_mean": 8}, "atoms_in_HSE06": {"orbital_that_takes_the_carrier": "By Löwdin's projections at x = 0.5 and one k-point, which can make like atoms differ, it has 42% on Ag1 (mostly s), 21% on Si1 (mostly p), 11% on O2 (mostly p) and 11% on O1 (mostly p), and 1% on the half of the atoms that is furthest from the defect.", "bonds_and_near_distances_that_change_most_Å_from_0_to_-1": ["O2–Ag1 2.584 → 2.844", "O1–Ag1 2.583 → 2.836", "Si1–Ag1 2.461 → 2.324", "Si1–O1 1.712 → 1.797", "O2–Si1 1.711 → 1.792", "O3–Si1 1.633 → 1.681"], "columns": "atom | place at x = 0, in Å from the defect's middle | move to x = 1, in Å | moments at x = 0 and 1, in μB | Bader charges likewise", "nearest_atoms": ["Ag1 | 0.00 0.00 0.00 | -0.01 -0.01 -0.02 | 0.34 0.00 | 0.23 -0.16", "Si1 | 1.21 2.15 -0.02 | -0.07 -0.13 0.00 | 0.17 0.00 | 3.10 2.78", "O1 | 0.27 2.15 1.41 | 0.04 0.18 0.13 | 0.13 0.00 | -1.65 -1.67", "O2 | 1.67 1.33 -1.45 | 0.17 0.15 -0.13 | 0.14 0.00 | -1.65 -1.67", "O3 | 0.69 3.54 -0.69 | -0.05 -0.06 0.03 | 0.01 0.00 | -1.67 -1.67", "O4 | 3.79 2.88 -2.56 | 0.12 0.00 -0.09 | 0.00 0.00 | -1.67 -1.68"]}, "curves_in_HSE06": {"columns": "x | Q in u½Å | the cell's energy in eV above its own minimum, of Ag_i(0) | of Ag_i(-1). Brackets mark a point that the curve leaves out, as one charge's electrons are changing their state there or before it, and a dash one that wasn't obtained.", "points": ["-1.95 | -5.37 | 2.706 | –", "-1.34 | -3.69 | 1.352 | (3.609)", "-0.83 | -2.28 | 0.570 | (2.685)", "-0.38 | -1.04 | 0.128 | 1.803", "0.00 | 0.00 | 0.000 | 1.053", "0.25 | 0.69 | 0.061 | 0.623", "0.50 | 1.38 | 0.247 | 0.287", "0.75 | 2.07 | 0.566 | 0.074", "1.00 | 2.76 | 1.019 | 0.000", "1.35 | 3.71 | 1.867 | 0.146", "1.70 | 4.68 | 2.981 | 0.600", "2.07 | 5.70 | 4.388 | 1.393", "2.47 | 6.80 | 6.138 | 2.586"]}, "host_crystal": {"primitive_cell_Å": ["4.9192 0.0000 0.0000", "-2.4596 4.2602 0.0000", "0.0000 0.0000 5.4160"], "supercell_matrix": [[-2, 1, 0], [-2, -3, 0], [2, 1, 2]], "nearest_image_Å": 13, "means_over_directions_in_r²SCAN": {"optical_permittivity": 2.4, "static_permittivity": 4.5, "mean_longitudinal_optical_phonon_meV": 124}, "masses_of_one_band_and_valley_in_HSE06": {"electron": {"density_of_states": 0.49, "harmonic_mean": 0.49}, "hole": {"density_of_states": 4.2, "harmonic_mean": 3.0}}}, "notes_on_the_results": {"notes_with_values_in_HSE06_unless_they_name_another_method": ["Ag_i(0) is never the lowest charge (a negative U), by at least 0.58 eV: +1 and -1 are equal at 5.60 eV from the valence band's edge.", "This Ag_i(-1) lies 0.87 eV above the lowest that was found at that charge, and so is metastable. The level between the two charges' lowest states is at 5.02 eV from the valence band's edge.", "A level that involves a strongly relaxed state can depend on the cell. "]}, "run_times": ["HSE06 relaxation and search for lower electronic states in our DFT code, 4 runs (145 atoms): 18 to 29 s each on one H200.", "HSE06 in our DFT code: both charges' relaxations, the points of both curves, and the searches for lower electronic states (145 atoms): 107 s on one H200.", "HSE06 relaxation of the perfect supercell, and band edges in the primitive cell, in our DFT code (144 atoms): 15 s on one H200.", "HSE06 electron–phonon couplings with the band edges in our DFT code (145 atoms): 96 s on one H200.", "DD-r²SCAN in our DFT code: both charges' relaxations, the points of both curves, and the searches for lower electronic states (145 atoms): 181 s on one H200.", "DD-r²SCAN relaxation of the perfect supercell, and band edges in the primitive cell, in our DFT code (144 atoms): 14 s on one H200.", "HISS in our DFT code: both charges' relaxations, the points of both curves, and the searches for lower electronic states (145 atoms): 176 s on one H200.", "HISS relaxation of the perfect supercell, and band edges in the primitive cell, in our DFT code (144 atoms): 24 s on one H200.", "r²SCAN in our DFT code: both charges' relaxations, the points of both curves, and the searches for lower electronic states (145 atoms): 522 s on 32 vCPUs (AMD EPYC).", "r²SCAN relaxation of the perfect supercell, and band edges in the primitive cell, in our DFT code (144 atoms): 10 s on 32 vCPUs (AMD EPYC)."]}